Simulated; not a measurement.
{"formula": "MgMoO4", "space_group": "P2/c", "property": "the electronic and static permittivities, Born charges and optical vibrations at Γ", "method": {"name": "the dielectric response, starting from the crystal as relaxed in HSE06", "program": "our DFT code", "run_in": "HSE06", "as_run": ["Our DFT code calculated the response to a field and the vibrations at Γ by perturbation theory in HSE06, for the relaxed crystal. The force constants come from a coarser k-mesh than usual, and are corrected by the change that r²SCAN shows between the two."], "by_quantity": ["birefringence: HSE06, of the electrons alone, at long wavelengths; in size", "refractive index: HSE06, of the electrons alone, at long wavelengths"], "in_general": "Perturbation theory gives the electronic permittivity and, except in most magnets, the Born charges. Where it can't take the ground state's functional, another stands in. Harmonic vibrations give the ions' part. Against measurements, r²SCAN's electronic permittivity was typically 5% off (HSE06's 2%), at worst 31% high or 66% low, and the top frequency 3%. Across 120 crystals, r²SCAN's static permittivity was typically 4% off below 20, and 21% above. Our DFT code gives the electrons' response and force constants. A repeat uses VASP. Our own scripts take slopes where runs give only forces or Berry phases, impose symmetry and sum rules, find the modes, and apply Gonze and Lee's formulas.", "caveats": ["This is the dense wolframite form. The usual form is in C2/m, and is calculated apart."]}, "notes": ["Our DFT code calculated the response to a field and the vibrations at Γ by perturbation theory in HSE06, for the relaxed crystal. The force constants come from a coarser k-mesh than usual, and are corrected by the change that r²SCAN shows between the two."], "structure": {"cell": {"a": 4.691, "b": 5.7, "c": 4.871, "beta": 90.15}, "sites": [["Mg", "2e", 0, 0.18, 0.25], ["Mo", "2f", 0.5, 0.6885, 0.25], ["O", "4g", 0.2455, 0.1241, 0.599], ["O", "4g", 0.2855, 0.3934, 0.0577]], "relaxed_in": "HSE06", "starting_structure": "a calculated one from the Materials Cloud three-dimensional crystals database, as copied in the data set Massive Atomic Diversity"}, "values": {"electronic_permittivity": 4.17, "static_permittivity": 14.7, "refractive_index": 2.043, "birefringence": 0.22, "lowest_optical_vibration_at_Γ_in_cm⁻¹": 105, "highest_vibration_at_Γ_without_the_longitudinal_shift_in_cm⁻¹": 933, "highest_vibration_at_Γ_with_the_longitudinal_shift_in_cm⁻¹": 954}, "notes_on_the_results": {"notes": ["Electronic permittivity ε∞, with the ions held: 3.99 along b, and from 3.81 to 4.72 in the plane of a and c, with a mean of 4.17. Well below the gap and above the vibrations, the mean gives a refractive index of 2.043, and the birefringence is 0.220.", "Born charges in e, as means over directions: Mg +2.68 (principal values +2.40, +2.44 and +3.20), Mo +5.71 (principal values +4.47, +5.38 and +7.27), O1 −2.02 (principal values −3.86, −1.23 and −0.98), O2 −2.17 (principal values −3.77, −1.78 and −0.95).", "Static permittivity, with the ions free and the cell held: 11.5 along b, and from 13.1 to 19.6 in the plane of a and c, with a mean of 14.7. Of the 10.6 that the ions add to the mean, 2.95 comes from the vibration at 247 cm⁻¹ (kinetic energy 79% O and 14% Mo), 1.29 from that at 177 cm⁻¹ (73% O and 23% Mg) and 1.20 from that at 589 cm⁻¹ (82% O and 18% Mo). The polar vibrations' mean frequency, weighted by what each adds and taken over inverse squares, is 276 cm⁻¹.", "Optical vibrations at Γ, without the longitudinal shift, run from 105 to 933 cm⁻¹, and number 33. The lowest one's kinetic energy is 77% Mo and 17% O, and the highest one's 92% O. With the field that a long polar wave brings, the highest frequency in any direction is 954 cm⁻¹, and that vibration's kinetic energy is 79% O and 20% Mo."]}, "run_times": {"this_calculation": ["Our DFT code, HSE06 DFPT Γ-point phonons with their ground state (12 atoms, 36 k-points): 1.7 min on 16 vCPUs (AMD EPYC).", "Our DFT code, r²SCAN DFPT Γ-point phonons with their ground state, 2 runs (12 atoms): 7 s (36 k-points) and 9 s (72 k-points) on 16 vCPUs (AMD EPYC).", "Our DFT code, HSE06 single point (12 atoms, 3×3×3 k-mesh): 9 s on 16 vCPUs (Intel Xeon).", "Our DFT code, HSE06 DFPT permittivity and Born charges with their ground state (12 atoms, 3×3×3 k-mesh, 4×4×4 k-mesh for the field's response in a reduced basis, 6×6×6 k-mesh for the sum of the electric susceptibility, 3×3×3 k-mesh for the exact exchange in that response): 30 min on 16 vCPUs (Intel Xeon).", "Together these used 8.4 vCPU-hours."]}}